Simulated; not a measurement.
{"formula": "Y2RuZn4", "space_group": "P4/nmm", "property": "Mössbauer parameters", "of": {"nucleus": "99Ru"}, "method": {"name": "r²SCAN", "program": "dft", "known_error": "In our tests its isomer shifts missed 11 measured ones by 0.06 mm/s on average, of a range of 1.9."}, "notes": ["The parameters are for atoms at rest. Velocities are for the γ ray of 89.4 keV. The coupling is eQVzz, for the excited level's tabulated quadrupole moment Q of +231 mb (Stone, IAEA, INDC(NDS)-0833, 2021).", "The isomer shift is against Ru metal, from the density at the nucleus by a straight line that is fitted to the measured shifts of 11 sites. Four of those are complex ions, which we calculated in salts of our own choice. We haven't compared this nucleus's calculated couplings with measured ones."], "values": {"sites": {"Ru": {"isomer_shift_mm_per_s": -0.44, "quadrupole_coupling_mm_per_s": 1.11, "Vzz_1e21_V_per_m2": 14.4, "asymmetry": 0, "Vzz_axis": "along c (towards a neighbouring Y)"}}}, "structure": {"origin_choice": 2, "cell": {"a": 6.907, "c": 5.285}, "sites": [["Y", "2a", 0.75, 0.25, 0], ["Y", "2c", 0.25, 0.25, 0.2298], ["Ru", "2b", 0.75, 0.25, 0.5], ["Zn", "8j", 0.0636, 0.0636, 0.7051]], "relaxed_in": "r²SCAN", "starting_structure": "a calculated one, made by putting other elements into a structure from the Materials Project or the Crystallography Open Database and relaxing it with the learned potential PET-OMat"}, "ground_state": {"method": "r²SCAN", "program": "dft", "energy_above_hull_meV_per_atom": 0, "magnetic_order": "none"}, "notes_on_the_results": {"notes": ["By Löwdin's projections, Ru's d orbitals hold 7.84 electrons, and dxy + dx²−y² − (dxz + dyz)/2 − dz² is −0.16, with z along the axis of Vzz. These counts move charge from anions to cations, so they compare only between sites with like neighbours, and to about 0.03 electron. A positive imbalance makes Vzz more positive, but uneven p orbitals, which aren't counted, often outweigh it."]}, "run_times": {"this_property": ["r²SCAN single point with electric field gradients (14 atoms, 768 k-points): 14 s on 16 vCPUs (AMD EPYC).", "r²SCAN single point with electric field gradients (14 atoms, 350 k-points): 29 s on 4 vCPUs (AMD EPYC).", "r²SCAN single point (14 atoms, 350 k-points): 42 s on 4 vCPUs (AMD EPYC).", "Together these used 8.5 vCPU-minutes."]}}